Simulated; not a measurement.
{"formula": "Ca2MgAs2", "space_group": "Cmc2_1", "property": "point defect", "of": {"defect": "Se on As's site", "site": ["As", "4a", 0, 0.1767, 0.7513]}, "method": {"name": "HSE06 supercell at one k-point, with the atoms held where r²SCAN+rVV10 left them after a search in PBEsol, and corrected for its size", "program": "VASP 6.6.1, with our DFT code for the band gap and the permittivities, and pydefect 0.10.1 for the correction"}, "notes": ["Charges from +1 to −1 were calculated, in a supercell of 50 atoms whose images lie 11.0 Å apart. There, at one mean-value k-point, away from Γ, VASP relaxed 13 defect structures with PBEsol, and then, with r²SCAN+rVV10, the best at each charge that the defect held. A relaxation stops, often at its first step in the second functional, once it is predicted to gain under 4 meV more in the first or 8 meV in the second, and that gain is counted. One that runs out of steps may have up to 50 meV left. The size correction (after Kumagai and Oba) uses a static permittivity of 14.3 to 15.1 by axis. Of two sites it is on the one that is lowest at a charge of +1, by 0.06 eV in PBEsol. Its other charges were started only there, and on another site its levels may differ.", "Only the nearest neighbours are listed, so longer bonds may be left out.", "A shallow level's depth isn't the hybrid's own, since the model takes its mass and permittivity from the study in r²SCAN.", "The remaining notes are on the crystal's structure and ground state.", "The gap in r²SCAN+rVV10 is typically 20 to 30% too narrow, by our tests."], "caution": "Some of these results are doubtful; see the notes after them.", "structure": {"cell": {"a": 4.284, "b": 16.198, "c": 7.205}, "sites": [["Ca", "4a", 0, 0.0345, 0], ["Ca", "4a", 0, 0.2013, 0.3364], ["Mg", "4a", 0, 0.4022, 0.157], ["As", "4a", 0, 0.1767, 0.7513], ["As", "4a", 0, 0.4383, 0.7918]], "relaxed_in": "r²SCAN+rVV10", "starting_structure": "a calculated one, made by putting other elements into a structure from the Materials Project or the Crystallography Open Database and relaxing it with the learned potential PET-OMat"}, "values": {"host_band_gap_eV": 1.9, "stable_charges": [1, 0], "transition_levels": [{"charges": "+1/0", "above_valence_band_eV": 1.87, "below_conduction_band_eV": 0.02, "kind": "shallow donor"}]}, "ground_state": {"method": "r²SCAN+rVV10", "program": "our DFT code", "energy_above_hull_meV_per_atom": 0, "magnetic_order": "none"}, "notes_on_the_results": {"notes": ["VASP then ran HSE06 on four of the defect's structures and on the perfect cell, with the atoms held. Those are the states that were stable in r²SCAN or might become so, and the hybrid hasn't tested any other charge. The valence-band top is the perfect cell's highest level, moved by r²SCAN's step from its k-point to the true top, and the gap of 1.9 eV is HSE06's by our DFT code.", "As the Fermi level rises through the gap, the defect's charge goes from +1 to 0. (+1/0) is shallow: no deeper state of its electron was found, and a hydrogen-like model with a calculated band mass of 0.37 free-electron masses binds it by roughly 0.023 eV. No negative state was found to be stable in the gap (though the crossing (+1/−1) lies only 0.28 eV inside the conduction band).", "Counting from the valence-band top, the study from r²SCAN+rVV10's energies, in the same gap, has (+1/0) shallow, about 0.023 eV from the conduction-band bottom by a hydrogen-like model.", "At a charge of +1, it has 2 Mg at 2.62 Å and 4 Ca at 2.98 to 3.12 Å, where As had 2 Mg at 2.58 Å and 4 Ca at 2.92 to 3.02 Å.", "These further numbers aren't settled. Another state at a charge of 0 isn't counted, since some of the charge is in a band. If it is counted, then by HSE06's own states, at +1, 0 and −1, (+1/0) lies 0.37 eV inside the conduction band. The energy of so spread an electron depends on the cell. At its one k-point, the perfect crystal's lowest empty level lies 0.62 eV above the conduction-band bottom, and the electron gains up to 0.10 eV by exchange with itself."], "on_the_method": {"known_error": "Twenty donors' levels were 0.13 eV from measured ones on average, but the eight deeper than 0.1 eV were 0.3 off and the worst 1.2."}}, "run_times": {"this_property": ["Our DFT code, r²SCAN single point, 2 runs (10 atoms): 10 s (48 k-points) and 23 s (162 k-points) on 4 vCPUs (AMD EPYC).", "Our DFT code, r²SCAN single point with band energies, 4 runs (10 atoms, 48 k-points): from 9 s (bands at 7 k-points) to 32 s (bands at 67 k-points) on 4 vCPUs (AMD EPYC), summing to 66 s.", "Our DFT code, HSE06 single point with band energies (10 atoms, 48 k-points, bands at 2 k-points): 75 s on 16 vCPUs (AMD EPYC).", "Our DFT code, r²SCAN single point with band energies (10 atoms, 80 k-points, bands at 4 k-points): 14 s on 4 vCPUs (AMD EPYC).", "Our DFT code, r²SCAN DFPT Γ-point phonons, permittivity and Born charges with their ground state (10 atoms, 60 k-points, further k-points of its own for the field's response): 41 s on 16 vCPUs (AMD EPYC).", "pydefect, finite-size charge corrections, 14 runs: 2 s each on 4 vCPUs, summing to 28 s.", "Its runs, timed or not, include those on the perfect crystal, and the semilocal search for the defect's structures."]}}